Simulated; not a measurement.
{"formula": "BaEr2Si3O10", "space_group": "P2_1/m", "property": "infrared spectrum", "method": {"name": "r²SCAN, from the harmonic vibrations at Γ and the Born charges", "program": "our DFT code", "known_error": "In our tests of r²SCAN on 200 measured infrared and Raman lines of 41 crystals, half of the frequencies were within 1.6% and nine in ten within 7%, soft ones worst, but no intensity was compared with a measurement; none of those tests used our PAW files with 4f in the core."}, "notes": ["By symmetry, the optical modes are 26Ag + 22Bg, seen in Raman spectra alone; and 21Au + 24Bu, seen in infrared spectra alone.", "Only a few kinds of bond are examined in naming a mode's motion, so it may also stretch others.", "The lines are at their harmonic, transverse frequencies. Stability away from Γ wasn't calculated. Intensities are areas, averaged over directions and for a mole of the formula as it's written. A relative one has the largest as 100, and is null where symmetry forbids the line. Brackets give the direction of the field that is absorbed. Only the main shares of the kinetic energy are given.", "The remaining notes are on the crystal's structure and ground state.", "Er is calculated as trivalent, with its 4f electrons held in the core, so their moment and levels are left out. Its PAW file is pslibrary's, regenerated with an added f projector that was set by agreement with VASP.", "The gap in r²SCAN is usually too narrow, but the 4f levels that are left out, above all Pr's and Tb's, can really lie inside a wide gap, and make the real one narrower still."], "structure": {"cell": {"a": 5.376, "b": 12.154, "c": 6.822, "beta": 106.68}, "sites": [["Ba", "2e", 0.2396, 0.25, 0.4812], ["Er", "4f", 0.1549, 0.5999, 0.1823], ["Si", "2e", 0.4196, 0.25, 0.0119], ["Si", "4f", 0.3048, 0.5599, 0.7131], ["O", "2e", 0.1241, 0.25, 0.8637], ["O", "2e", 0.634, 0.25, 0.8881], ["O", "4f", 0.1034, 0.5488, 0.8528], ["O", "4f", 0.1612, 0.6207, 0.5008], ["O", "4f", 0.438, 0.056, 0.6924], ["O", "4f", 0.4519, 0.1426, 0.162]], "relaxed_in": "r²SCAN", "starting_structure": "a measured one from the Crystallography Open Database"}, "values": {"infrared_active_lines": 45, "strongest_line_cm-1": 904, "its_intensity_km_per_mol": 1801, "total_intensity_km_per_mol": 12014, "highest_polar_longitudinal_frequency_cm-1": 1089, "lines": [{"frequency_cm-1": 59, "symmetry": "Au (∥ b)", "relative_intensity": 2, "raman_active": false, "kinetic_energy": "Er 56%, O 22%"}, {"frequency_cm-1": 72, "symmetry": "Ag", "relative_intensity": null, "raman_active": true, "kinetic_energy": "Ba 45%, Er 34%"}, {"frequency_cm-1": 73, "symmetry": "Bg", "relative_intensity": null, "raman_active": true, "kinetic_energy": "Er 51%, Ba 37%"}, {"frequency_cm-1": 80, "symmetry": "Ag", "relative_intensity": null, "raman_active": true, "kinetic_energy": "Ba 59%, Er 32%"}, {"frequency_cm-1": 87, "symmetry": "Au (∥ b)", "relative_intensity": 0, "raman_active": false, "kinetic_energy": "Er 73%, O 18%"}, {"frequency_cm-1": 92, "symmetry": "Bg", "relative_intensity": null, "raman_active": true, "kinetic_energy": "Er 59%, O 19%, Ba 19%"}, {"frequency_cm-1": 95, "symmetry": "Au (∥ b)", "relative_intensity": 0, "raman_active": false, "kinetic_energy": "Ba 55%, Er 30%"}, {"frequency_cm-1": 95, "symmetry": "Ag", "relative_intensity": null, "raman_active": true, "kinetic_energy": "Er 40%, Ba 35%, O 19%"}, {"frequency_cm-1": 96, "symmetry": "Bu (⊥ b)", "relative_intensity": 3, "raman_active": false, "kinetic_energy": "Ba 76%"}, {"frequency_cm-1": 110, "symmetry": "Bu (⊥ b)", "relative_intensity": 3, "raman_active": false, "kinetic_energy": "Ba 69%, Er 18%"}, {"frequency_cm-1": 114, "symmetry": "Ag", "relative_intensity": null, "raman_active": true, "kinetic_energy": "Ba 53%, Er 32%"}, {"frequency_cm-1": 115, "symmetry": "Bg", "relative_intensity": null, "raman_active": true, "kinetic_energy": "Er 45%, Ba 36%, O 15%"}, {"frequency_cm-1": 119, "symmetry": "Au (∥ b)", "relative_intensity": 1, "raman_active": false, "kinetic_energy": "O 77%", "motion": "bends Si₃O₁₀ groups"}, {"frequency_cm-1": 126, "symmetry": "Bg", "relative_intensity": null, "raman_active": true, "kinetic_energy": "O 55%, Er 35%"}, {"frequency_cm-1": 128, "symmetry": "Bu (⊥ b)", "relative_intensity": 0, "raman_active": false, "kinetic_energy": "Er 71%, O 16%"}, {"frequency_cm-1": 144, "symmetry": "Ag", "relative_intensity": null, "raman_active": true, "kinetic_energy": "O 70%, Er 21%"}, {"frequency_cm-1": 144, "symmetry": "Bg", "relative_intensity": null, "raman_active": true, "kinetic_energy": "Er 58%, O 32%"}, {"frequency_cm-1": 156, "symmetry": "Bg", "relative_intensity": null, "raman_active": true, "kinetic_energy": "O 70%, Si 25%"}, {"frequency_cm-1": 162, "symmetry": "Bu (⊥ b)", "relative_intensity": 6, "raman_active": false, "kinetic_energy": "O 76%, Er 16%"}, {"frequency_cm-1": 165, "symmetry": "Bg", "relative_intensity": null, "raman_active": true, "kinetic_energy": "O 70%"}, {"frequency_cm-1": 167, "symmetry": "Ag", "relative_intensity": null, "raman_active": true, "kinetic_energy": "Er 63%, O 24%"}, {"frequency_cm-1": 176, "symmetry": "Au (∥ b)", "relative_intensity": 15, "raman_active": false, "kinetic_energy": "O 51%, Er 35%"}, {"frequency_cm-1": 176, "symmetry": "Ag", "relative_intensity": null, "raman_active": true, "kinetic_energy": "O 50%, Er 34%"}, {"frequency_cm-1": 184, "symmetry": "Bu (⊥ b)", "relative_intensity": 9, "raman_active": false, "kinetic_energy": "O 70%, Si 16%"}, {"frequency_cm-1": 201, "symmetry": "Ag", "relative_intensity": null, "raman_active": true, "kinetic_energy": "O 80%", "motion": "bends Si₃O₁₀ groups"}, {"frequency_cm-1": 206, "symmetry": "Au (∥ b)", "relative_intensity": 3, "raman_active": false, "kinetic_energy": "O 80%"}, {"frequency_cm-1": 219, "symmetry": "Bu (⊥ b)", "relative_intensity": 21, "raman_active": false, "kinetic_energy": "O 59%, Er 26%, Si 15%"}, {"frequency_cm-1": 223, "symmetry": "Bu (⊥ b)", "relative_intensity": 10, "raman_active": false, "kinetic_energy": "O 89%", "motion": "bends Si₃O₁₀ groups"}, {"frequency_cm-1": 226, "symmetry": "Ag", "relative_intensity": null, "raman_active": true, "kinetic_energy": "O 77%, Si 15%"}, {"frequency_cm-1": 228, "symmetry": "Bg", "relative_intensity": null, "raman_active": true, "kinetic_energy": "O 63%, Si 24%", "motion": "turns Si₃O₁₀ groups"}, {"frequency_cm-1": 231, "symmetry": "Au (∥ b)", "relative_intensity": 2, "raman_active": false, "kinetic_energy": "O 57%, Si 25%, Er 19%", "motion": "turns Si₃O₁₀ groups"}, {"frequency_cm-1": 234, "symmetry": "Ag", "relative_intensity": null, "raman_active": true, "kinetic_energy": "O 70%, Si 20%"}, {"frequency_cm-1": 260, "symmetry": "Bu (⊥ b)", "relative_intensity": 16, "raman_active": false, "kinetic_energy": "O 68%, Er 24%"}, {"frequency_cm-1": 269, "symmetry": "Au (∥ b)", "relative_intensity": 1, "raman_active": false, "kinetic_energy": "O 80%", "motion": "bends Si₃O₁₀ groups"}, {"frequency_cm-1": 273, "symmetry": "Bg", "relative_intensity": null, "raman_active": true, "kinetic_energy": "O 82%", "motion": "bends Si₃O₁₀ groups"}, {"frequency_cm-1": 282, "symmetry": "Ag", "relative_intensity": null, "raman_active": true, "kinetic_energy": "O 78%, Si 19%", "motion": "bends Si₃O₁₀ groups"}, {"frequency_cm-1": 287, "symmetry": "Bu (⊥ b)", "relative_intensity": 5, "raman_active": false, "kinetic_energy": "O 56%, Si 36%", "motion": "bends Si₃O₁₀ groups"}, {"frequency_cm-1": 300, "symmetry": "Au (∥ b)", "relative_intensity": 2, "raman_active": false, "kinetic_energy": "O 86%", "motion": "bends Si₃O₁₀ groups"}, {"frequency_cm-1": 308, "symmetry": "Bu (⊥ b)", "relative_intensity": 13, "raman_active": false, "kinetic_energy": "O 85%", "motion": "bends Si₃O₁₀ groups"}, {"frequency_cm-1": 319, "symmetry": "Bg", "relative_intensity": null, "raman_active": true, "kinetic_energy": "O 77%, Si 18%", "motion": "bends Si₃O₁₀ groups"}, {"frequency_cm-1": 334, "symmetry": "Ag", "relative_intensity": null, "raman_active": true, "kinetic_energy": "O 78%, Si 16%", "motion": "bends Si₃O₁₀ groups"}, {"frequency_cm-1": 346, "symmetry": "Au (∥ b)", "relative_intensity": 4, "raman_active": false, "kinetic_energy": "O 94%", "motion": "bends Si₃O₁₀ groups"}, {"frequency_cm-1": 349, "symmetry": "Bu (⊥ b)", "relative_intensity": 7, "raman_active": false, "kinetic_energy": "O 88%", "motion": "bends Si₃O₁₀ groups"}, {"frequency_cm-1": 350, "symmetry": "Bg", "relative_intensity": null, "raman_active": true, "kinetic_energy": "O 93%", "motion": "bends Si₃O₁₀ groups"}, {"frequency_cm-1": 361, "symmetry": "Ag", "relative_intensity": null, "raman_active": true, "kinetic_energy": "O 86%", "motion": "bends Si₃O₁₀ groups"}, {"frequency_cm-1": 368, "symmetry": "Bu (⊥ b)", "relative_intensity": 7, "raman_active": false, "kinetic_energy": "O 87%", "motion": "bends Si₃O₁₀ groups"}, {"frequency_cm-1": 376, "symmetry": "Au (∥ b)", "relative_intensity": 1, "raman_active": false, "kinetic_energy": "O 87%", "motion": "bends Si₃O₁₀ groups"}, {"frequency_cm-1": 384, "symmetry": "Ag", "relative_intensity": null, "raman_active": true, "kinetic_energy": "O 94%", "motion": "bends Si₃O₁₀ groups"}, {"frequency_cm-1": 400, "symmetry": "Bg", "relative_intensity": null, "raman_active": true, "kinetic_energy": "O 88%", "motion": "bends Si₃O₁₀ groups"}, {"frequency_cm-1": 415, "symmetry": "Bg", "relative_intensity": null, "raman_active": true, "kinetic_energy": "O 95%", "motion": "bends Si₃O₁₀ groups"}, {"frequency_cm-1": 416, "symmetry": "Au (∥ b)", "relative_intensity": 4, "raman_active": false, "kinetic_energy": "O 97%", "motion": "bends Si₃O₁₀ groups"}, {"frequency_cm-1": 418, "symmetry": "Ag", "relative_intensity": null, "raman_active": true, "kinetic_energy": "O 81%, Si 17%", "motion": "bends Si₃O₁₀ groups"}, {"frequency_cm-1": 441, "symmetry": "Bu (⊥ b)", "relative_intensity": 0, "raman_active": false, "kinetic_energy": "O 71%, Si 27%", "motion": "bends Si₃O₁₀ groups"}, {"frequency_cm-1": 450, "symmetry": "Au (∥ b)", "relative_intensity": 0, "raman_active": false, "kinetic_energy": "O 64%, Si 33%", "motion": "bends Si₃O₁₀ groups"}, {"frequency_cm-1": 459, "symmetry": "Bu (⊥ b)", "relative_intensity": 3, "raman_active": false, "kinetic_energy": "O 73%, Si 26%", "motion": "bends Si₃O₁₀ groups"}, {"frequency_cm-1": 463, "symmetry": "Bg", "relative_intensity": null, "raman_active": true, "kinetic_energy": "O 79%, Si 20%", "motion": "bends Si₃O₁₀ groups"}, {"frequency_cm-1": 468, "symmetry": "Ag", "relative_intensity": null, "raman_active": true, "kinetic_energy": "O 68%, Si 30%", "motion": "bends Si₃O₁₀ groups"}, {"frequency_cm-1": 476, "symmetry": "Au (∥ b)", "relative_intensity": 36, "raman_active": false, "kinetic_energy": "O 72%, Si 27%", "motion": "bends Si₃O₁₀ groups"}, {"frequency_cm-1": 478, "symmetry": "Ag", "relative_intensity": null, "raman_active": true, "kinetic_energy": "O 73%, Si 25%", "motion": "bends Si₃O₁₀ groups"}, {"frequency_cm-1": 496, "symmetry": "Bg", "relative_intensity": null, "raman_active": true, "kinetic_energy": "O 73%, Si 26%", "motion": "bends Si₃O₁₀ groups"}, {"frequency_cm-1": 497, "symmetry": "Bu (⊥ b)", "relative_intensity": 25, "raman_active": false, "kinetic_energy": "O 73%, Si 26%", "motion": "bends Si₃O₁₀ groups"}, {"frequency_cm-1": 523, "symmetry": "Bu (⊥ b)", "relative_intensity": 15, "raman_active": false, "kinetic_energy": "O 80%, Si 19%", "motion": "bends Si₃O₁₀ groups"}, {"frequency_cm-1": 525, "symmetry": "Au (∥ b)", "relative_intensity": 20, "raman_active": false, "kinetic_energy": "O 73%, Si 26%", "motion": "bends Si₃O₁₀ groups"}, {"frequency_cm-1": 536, "symmetry": "Bg", "relative_intensity": null, "raman_active": true, "kinetic_energy": "O 80%, Si 19%", "motion": "bends Si₃O₁₀ groups"}, {"frequency_cm-1": 537, "symmetry": "Ag", "relative_intensity": null, "raman_active": true, "kinetic_energy": "O 74%, Si 24%", "motion": "bends Si₃O₁₀ groups"}, {"frequency_cm-1": 544, "symmetry": "Au (∥ b)", "relative_intensity": 4, "raman_active": false, "kinetic_energy": "O 95%", "motion": "bends Si₃O₁₀ groups"}, {"frequency_cm-1": 555, "symmetry": "Ag", "relative_intensity": null, "raman_active": true, "kinetic_energy": "O 79%, Si 21%", "motion": "bends Si₃O₁₀ groups"}, {"frequency_cm-1": 563, "symmetry": "Bg", "relative_intensity": null, "raman_active": true, "kinetic_energy": "O 84%", "motion": "bends Si₃O₁₀ groups"}, {"frequency_cm-1": 564, "symmetry": "Bu (⊥ b)", "relative_intensity": 9, "raman_active": false, "kinetic_energy": "O 82%, Si 16%", "motion": "bends Si₃O₁₀ groups"}, {"frequency_cm-1": 652, "symmetry": "Bu (⊥ b)", "relative_intensity": 21, "raman_active": false, "kinetic_energy": "O 55%, Si 45%", "motion": "stretches Si–O symmetrically"}, {"frequency_cm-1": 658, "symmetry": "Ag", "relative_intensity": null, "raman_active": true, "kinetic_energy": "O 51%, Si 49%", "motion": "stretches Si–O symmetrically"}, {"frequency_cm-1": 700, "symmetry": "Au (∥ b)", "relative_intensity": 2, "raman_active": false, "kinetic_energy": "Si 62%, O 38%", "motion": "stretches Si–O"}, {"frequency_cm-1": 706, "symmetry": "Bg", "relative_intensity": null, "raman_active": true, "kinetic_energy": "Si 61%, O 38%", "motion": "stretches Si–O"}, {"frequency_cm-1": 851, "symmetry": "Au (∥ b)", "relative_intensity": 12, "raman_active": false, "kinetic_energy": "O 72%, Si 28%", "motion": "stretches Si–O"}, {"frequency_cm-1": 856, "symmetry": "Bu (⊥ b)", "relative_intensity": 50, "raman_active": false, "kinetic_energy": "O 75%, Si 25%", "motion": "stretches Si–O"}, {"frequency_cm-1": 874, "symmetry": "Ag", "relative_intensity": null, "raman_active": true, "kinetic_energy": "O 86%", "motion": "stretches Si–O"}, {"frequency_cm-1": 887, "symmetry": "Bg", "relative_intensity": null, "raman_active": true, "kinetic_energy": "O 82%, Si 18%", "motion": "stretches Si–O"}, {"frequency_cm-1": 904, "symmetry": "Bu (⊥ b)", "relative_intensity": 100, "raman_active": false, "kinetic_energy": "O 68%, Si 32%", "motion": "stretches Si–O"}, {"frequency_cm-1": 911, "symmetry": "Au (∥ b)", "relative_intensity": 13, "raman_active": false, "kinetic_energy": "O 68%, Si 32%", "motion": "stretches Si–O antisymmetrically"}, {"frequency_cm-1": 917, "symmetry": "Ag", "relative_intensity": null, "raman_active": true, "kinetic_energy": "O 61%, Si 39%", "motion": "stretches Si–O antisymmetrically"}, {"frequency_cm-1": 922, "symmetry": "Bg", "relative_intensity": null, "raman_active": true, "kinetic_energy": "O 62%, Si 38%", "motion": "stretches Si–O antisymmetrically"}, {"frequency_cm-1": 944, "symmetry": "Bu (⊥ b)", "relative_intensity": 62, "raman_active": false, "kinetic_energy": "O 56%, Si 44%", "motion": "stretches Si–O antisymmetrically"}, {"frequency_cm-1": 945, "symmetry": "Ag", "relative_intensity": null, "raman_active": true, "kinetic_energy": "O 56%, Si 44%", "motion": "stretches Si–O antisymmetrically"}, {"frequency_cm-1": 967, "symmetry": "Bu (⊥ b)", "relative_intensity": 4, "raman_active": false, "kinetic_energy": "O 74%, Si 26%", "motion": "stretches Si–O"}, {"frequency_cm-1": 970, "symmetry": "Ag", "relative_intensity": null, "raman_active": true, "kinetic_energy": "O 73%, Si 27%", "motion": "stretches Si–O"}, {"frequency_cm-1": 980, "symmetry": "Bg", "relative_intensity": null, "raman_active": true, "kinetic_energy": "O 57%, Si 43%", "motion": "stretches Si–O antisymmetrically"}, {"frequency_cm-1": 983, "symmetry": "Ag", "relative_intensity": null, "raman_active": true, "kinetic_energy": "O 57%, Si 43%", "motion": "stretches Si–O antisymmetrically"}, {"frequency_cm-1": 986, "symmetry": "Au (∥ b)", "relative_intensity": 52, "raman_active": false, "kinetic_energy": "O 79%, Si 21%", "motion": "stretches Si–O antisymmetrically"}, {"frequency_cm-1": 1001, "symmetry": "Bu (⊥ b)", "relative_intensity": 56, "raman_active": false, "kinetic_energy": "O 79%, Si 21%", "motion": "stretches Si–O"}, {"frequency_cm-1": 1005, "symmetry": "Au (∥ b)", "relative_intensity": 37, "raman_active": false, "kinetic_energy": "O 59%, Si 41%", "motion": "stretches Si–O antisymmetrically"}, {"frequency_cm-1": 1009, "symmetry": "Ag", "relative_intensity": null, "raman_active": true, "kinetic_energy": "O 83%, Si 17%", "motion": "stretches Si–O"}, {"frequency_cm-1": 1015, "symmetry": "Bg", "relative_intensity": null, "raman_active": true, "kinetic_energy": "O 75%, Si 24%", "motion": "stretches Si–O antisymmetrically"}, {"frequency_cm-1": 1070, "symmetry": "Bu (⊥ b)", "relative_intensity": 8, "raman_active": false, "kinetic_energy": "O 61%, Si 39%", "motion": "stretches Si–O antisymmetrically"}]}, "ground_state": {"method": "r²SCAN", "program": "our DFT code", "energy_above_hull_meV_per_atom": 0, "magnetic_order_without_4f_moments": "none"}, "notes_on_the_results": {"notes": ["The Born charges, as means over directions and each element's atoms, are 2.70 for Ba, 3.72 for Er, 3.28 for Si and −2.00 for O. A line's dipole needn't follow from the mean Born charges, since their principal values run from −2.90 to −1.31 for O."]}, "run_times": {"this_property": ["Our DFT code, r²SCAN DFPT Γ-point phonons, permittivity and Born charges with their ground state (32 atoms, 24 k-points): 18 min on 16 vCPUs (Intel Xeon)."]}}